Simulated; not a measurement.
{"material": "amorphous Mg₀.₈La₀.₂O₁.₁ on 4H-SiC", "family": "amorphous insulators on GaN and silicon carbide", "design": {"channel": "4H-SiC", "host": "Mg", "guest": "La", "share": 0.2, "nitrogen": 0}, "what": "one periodic stack of amorphous Mg₀.₈La₀.₂O₁.₁ and 4H-SiC(0001), with two interfaces", "formula": "La10Mg40C120H24O67Si120", "method": "Quenched from the melt with the learned potential PET-MAD, and partly relaxed in r²SCAN with the channel's inner planes held. The barriers use this stack's line-up, HSE06 edges for the channel, and dielectric-dependent PBE0 edges for the vibrating glass. The channel is two mirrored halves, whose backs are capped with hydrogen and face each other across a gap.", "check_against_measurements": {"summary": "Barriers for holes were compared with 18 photoemission values from three groups, mostly of simple oxides on GaN. A change of insulator within one group's values was 0.63 eV off, against 1.03 eV for predicting no change, but among the metal oxides alone it was hardly better than predicting no change. Barriers for electrons failed the same check (1.6 eV off, no better than no change), and oxynitrides, the interface's own dipole and the other properties are unchecked.", "properties": {"barrier for holes": {"bar": "missed, with an error in a change of 0.63 eV, where 0.5 was allowed and predicting no change gives 1.03", "least_change_taken_as_resolved": "0.65 eV"}}, "failed": {"barrier for electrons": "an error in a change of 1.63 eV, against a bar of 0.50 and 1.60 for predicting no change"}}, "known_limit": "Against 12 measured cases on GaN and SiC, ten of this method's conduction edges were within about 0.8 eV, as often high as low. MgO's was about 3 eV too low, and that of an oxide of Al and Ti 1.5 eV too high. So a change in the barrier for electrons between insulators was no better than predicting none.", "caveats": ["By our own rule, a cell is partly crystallised if its cations' strongest Bragg peak is over half a perfect crystal's. Glassy ones have 0.15 to 0.4 of it, and some lie between.", "The hybrid's gaps of these glasses can miss those of real films by about 2 eV either way. Silica's is 9.9 eV against a measured 8.9 (Afanas'ev and Stesmans, 2000), and MgO's barriers on GaN are 2.3 eV for holes and 0.1 for electrons, against a measured 1.2 and 2.8 (Supardan and colleagues, 2019)."], "why_null": "On GaN, this method put the conduction edge about 3 eV too low for MgO, and 1.5 eV too high for an oxide of Al and Ti, so it gives no barrier for electrons for insulators like those.", "quench_ps": 13.8, "partly_crystallised": false, "strongest_bragg_peak_of_the_cations": 0.334, "barriers_ev": {"electrons": null, "holes": 2.465}, "r2scan_gap_at_one_k_point_ev": 2.061, "largest_force_left_ev_angstrom": 0.238, "structure_from_learned_potential": {"lattice_angstrom": [[9.228, 5.328, 0.0], [-9.228, 5.328, 0.0], [0.0, 0.0, 44.983]], "sites_fractional": [["Si", 0.0008, 0.5053, 0.6084], ["Si", 0.1674, 0.8368, 0.6075], ["Si", 0.9998, 0.0039, 0.6094], ["Si", 0.1662, 0.3358, 0.6095], ["Si", 0.3333, 0.6674, 0.6095], ["Si", 0.3389, 0.1706, 0.6073], ["Si", 0.5001, 0.5018, 0.6097], ["Si", 0.6654, 0.8339, 0.6102], ["Si", 0.5025, 0.0033, 0.6089], ["Si", 0.6683, 0.3364, 0.6094], ["Si", 0.832, 0.668, 0.6088], ["Si", 0.834, 0.1689, 0.6109], ["C", 0.1683, 0.6693, 0.5948], ["C", 0.3356, 0.0023, 0.5944], ["C", 0.1683, 0.1697, 0.5955], ["C", 0.333, 0.501, 0.5957], ["C", 0.4996, 0.8344, 0.5956], ["C", 0.5035, 0.3378, 0.5947], ["C", 0.6659, 0.6683, 0.5953], ["C", 0.8325, 0.0022, 0.5961], ["C", 0.6691, 0.1697, 0.5957], ["C", 0.8336, 0.5023, 0.595], ["C", 0.9991, 0.8362, 0.5952], ["C", 0.9997, 0.3355, 0.5959], ["Si", 0.1671, 0.667, 0.553], ["Si", 0.3339, 0.0003, 0.5528], ["Si", 0.1667, 0.1672, 0.5533], ["Si", 0.3332, 0.5001, 0.5534], ["Si", 0.4999, 0.8333, 0.5535], ["Si", 0.501, 0.3345, 0.553], ["Si", 0.6663, 0.6669, 0.5534], ["Si", 0.8328, 0.0003, 0.5537], ["Si", 0.6674, 0.1672, 0.5535], ["Si", 0.8331, 0.5002, 0.5531], ["Si", 0.9995, 0.8338, 0.5532], ["Si", 0.9996, 0.3334, 0.5535], ["C", 0.1667, 0.5, 0.5394], ["C", 0.3333, 0.8333, 0.5394], ["C", 0.1667, 1.0, 0.5394], ["C", 0.3333, 0.3333, 0.5394], ["C", 0.5, 0.6667, 0.5394], ["C", 0.5, 0.1667, 0.5394], ["C", 0.6667, 0.5, 0.5394], ["C", 0.8333, 0.8333, 0.5394], ["C", 0.6667, 1.0, 0.5394], ["C", 0.8333, 0.3333, 0.5394], ["C", 0.0, 0.6667, 0.5394], ["C", 0.0, 0.1667, 0.5394], ["Si", 0.1667, 0.5, 0.4973], ["Si", 0.3333, 0.8333, 0.4973], ["Si", 0.1667, 1.0, 0.4973], ["Si", 0.3333, 0.3333, 0.4973], ["Si", 0.5, 0.6667, 0.4973], ["Si", 0.5, 0.1667, 0.4973], ["Si", 0.6667, 0.5, 0.4973], ["Si", 0.8333, 0.8333, 0.4973], ["Si", 0.6667, 1.0, 0.4973], ["Si", 0.8333, 0.3333, 0.4973], ["Si", 0.0, 0.6667, 0.4973], ["Si", 0.0, 0.1667, 0.4973], ["C", 0.1667, 0.6667, 0.4832], ["C", 0.3333, 0.0, 0.4832], ["C", 0.1667, 0.1667, 0.4832], ["C", 0.3333, 0.5, 0.4832], ["C", 0.5, 0.8333, 0.4832], ["C", 0.5, 0.3333, 0.4832], ["C", 0.6667, 0.6667, 0.4832], ["C", 0.8333, 0.0, 0.4832], ["C", 0.6667, 0.1667, 0.4832], ["C", 0.8333, 0.5, 0.4832], ["C", 0.0, 0.8333, 0.4832], ["C", 0.0, 0.3333, 0.4832], ["Si", 0.1667, 0.6667, 0.4413], ["Si", 0.3333, 0.0, 0.4413], ["Si", 0.1667, 0.1667, 0.4413], ["Si", 0.3333, 0.5, 0.4413], ["Si", 0.5, 0.8333, 0.4413], ["Si", 0.5, 0.3333, 0.4413], ["Si", 0.6667, 0.6667, 0.4413], ["Si", 0.8333, 0.0, 0.4413], ["Si", 0.6667, 0.1667, 0.4413], ["Si", 0.8333, 0.5, 0.4413], ["Si", 0.0, 0.8333, 0.4413], ["Si", 0.0, 0.3333, 0.4413], ["C", 1.0, 0.5, 0.4274], ["C", 0.1667, 0.8333, 0.4274], ["C", 0.0, 0.0, 0.4274], ["C", 0.1667, 0.3333, 0.4274], ["C", 0.3333, 0.6667, 0.4274], ["C", 0.3333, 0.1667, 0.4274], ["C", 0.5, 0.5, 0.4274], ["C", 0.6667, 0.8333, 0.4274], ["C", 0.5, 1.0, 0.4274], ["C", 0.6667, 0.3333, 0.4274], ["C", 0.8333, 0.6667, 0.4274], ["C", 0.8333, 0.1667, 0.4274], ["Si", 1.0, 0.5, 0.3853], ["Si", 0.1667, 0.8333, 0.3853], ["Si", 0.0, 0.0, 0.3853], ["Si", 0.1667, 0.3333, 0.3853], ["Si", 0.3333, 0.6667, 0.3853], ["Si", 0.3333, 0.1667, 0.3853], ["Si", 0.5, 0.5, 0.3853], ["Si", 0.6667, 0.8333, 0.3853], ["Si", 0.5, 1.0, 0.3853], ["Si", 0.6667, 0.3333, 0.3853], ["Si", 0.8333, 0.6667, 0.3853], ["Si", 0.8333, 0.1667, 0.3853], ["C", 0.1667, 0.6667, 0.3713], ["C", 0.3333, 0.0, 0.3713], ["C", 0.1667, 0.1667, 0.3713], ["C", 0.3333, 0.5, 0.3713], ["C", 0.5, 0.8333, 0.3713], ["C", 0.5, 0.3333, 0.3713], ["C", 0.6667, 0.6667, 0.3713], ["C", 0.8333, 0.0, 0.3713], ["C", 0.6667, 0.1667, 0.3713], ["C", 0.8333, 0.5, 0.3713], ["C", 0.0, 0.8333, 0.3713], ["C", 0.0, 0.3333, 0.3713], ["H", 0.1667, 0.6667, 0.3475], ["H", 0.3333, 0.0, 0.3475], ["H", 0.1667, 0.1667, 0.3475], ["H", 0.3333, 0.5, 0.3475], ["H", 0.5, 0.8333, 0.3475], ["H", 0.5, 0.3333, 0.3475], ["H", 0.6667, 0.6667, 0.3475], ["H", 0.8333, 0.0, 0.3475], ["H", 0.6667, 0.1667, 0.3475], ["H", 0.8333, 0.5, 0.3475], ["H", 0.0, 0.8333, 0.3475], ["H", 0.0, 0.3333, 0.3475], ["Si", 0.0056, 0.5028, 0.0001], ["Si", 0.1688, 0.8334, 0.9992], ["Si", 0.9995, 0.0027, 0.9979], ["Si", 0.1674, 0.334, 0.0013], ["Si", 0.3407, 0.6699, 0.9999], ["Si", 0.3352, 0.1673, 0.9988], ["Si", 0.5025, 0.5024, 0.9997], ["Si", 0.6672, 0.8388, 0.9993], ["Si", 0.4996, 0.0011, 0.0008], ["Si", 0.6685, 0.3349, 0.0005], ["Si", 0.8339, 0.6726, 0.9984], ["Si", 0.8342, 0.1697, 0.0002], ["C", 0.1707, 0.6682, 0.0136], ["C", 0.3323, 0.0006, 0.0139], ["C", 0.1672, 0.1656, 0.0132], ["C", 0.336, 0.5012, 0.0141], ["C", 0.503, 0.8363, 0.0146], ["C", 0.5011, 0.3349, 0.0137], ["C", 0.6686, 0.6709, 0.013], ["C", 0.8348, 0.0022, 0.0135], ["C", 0.6674, 0.1686, 0.0144], ["C", 0.837, 0.5054, 0.0126], ["C", 0.0011, 0.8359, 0.0125], ["C", 0.0009, 0.336, 0.0145], ["Si", 0.1675, 0.667, 0.0558], ["Si", 0.3328, 0.0001, 0.0558], ["Si", 0.1666, 0.1658, 0.0556], ["Si", 0.334, 0.5003, 0.056], ["Si", 0.5007, 0.8338, 0.0562], ["Si", 0.4997, 0.3333, 0.0558], ["Si", 0.6672, 0.6676, 0.0556], ["Si", 0.8336, 0.0002, 0.0556], ["Si", 0.6667, 0.1669, 0.0561], ["Si", 0.8341, 0.5013, 0.0556], ["Si", 0.0, 0.8339, 0.0553], ["Si", 0.0, 0.3339, 0.0563], ["C", 0.1667, 0.5, 0.0698], ["C", 0.3333, 0.8333, 0.0698], ["C", 0.1667, 1.0, 0.0698], ["C", 0.3333, 0.3333, 0.0698], ["C", 0.5, 0.6667, 0.0698], ["C", 0.5, 0.1667, 0.0698], ["C", 0.6667, 0.5, 0.0698], ["C", 0.8333, 0.8333, 0.0698], ["C", 0.6667, 1.0, 0.0698], ["C", 0.8333, 0.3333, 0.0698], ["C", 0.0, 0.6667, 0.0698], ["C", 0.0, 0.1667, 0.0698], ["Si", 0.1667, 0.5, 0.1119], ["Si", 0.3333, 0.8333, 0.1119], ["Si", 0.1667, 1.0, 0.1119], ["Si", 0.3333, 0.3333, 0.1119], ["Si", 0.5, 0.6667, 0.1119], ["Si", 0.5, 0.1667, 0.1119], ["Si", 0.6667, 0.5, 0.1119], ["Si", 0.8333, 0.8333, 0.1119], ["Si", 0.6667, 1.0, 0.1119], ["Si", 0.8333, 0.3333, 0.1119], ["Si", 0.0, 0.6667, 0.1119], ["Si", 0.0, 0.1667, 0.1119], ["C", 0.1667, 0.6667, 0.126], ["C", 0.3333, 0.0, 0.126], ["C", 0.1667, 0.1667, 0.126], ["C", 0.3333, 0.5, 0.126], ["C", 0.5, 0.8333, 0.126], ["C", 0.5, 0.3333, 0.126], ["C", 0.6667, 0.6667, 0.126], ["C", 0.8333, 0.0, 0.126], ["C", 0.6667, 0.1667, 0.126], ["C", 0.8333, 0.5, 0.126], ["C", 0.0, 0.8333, 0.126], ["C", 0.0, 0.3333, 0.126], ["Si", 0.1667, 0.6667, 0.1679], ["Si", 0.3333, 0.0, 0.1679], ["Si", 0.1667, 0.1667, 0.1679], ["Si", 0.3333, 0.5, 0.1679], ["Si", 0.5, 0.8333, 0.1679], ["Si", 0.5, 0.3333, 0.1679], ["Si", 0.6667, 0.6667, 0.1679], ["Si", 0.8333, 0.0, 0.1679], ["Si", 0.6667, 0.1667, 0.1679], ["Si", 0.8333, 0.5, 0.1679], ["Si", 0.0, 0.8333, 0.1679], ["Si", 0.0, 0.3333, 0.1679], ["C", 1.0, 0.5, 0.1818], ["C", 0.1667, 0.8333, 0.1818], ["C", 0.0, 0.0, 0.1818], ["C", 0.1667, 0.3333, 0.1818], ["C", 0.3333, 0.6667, 0.1818], ["C", 0.3333, 0.1667, 0.1818], ["C", 0.5, 0.5, 0.1818], ["C", 0.6667, 0.8333, 0.1818], ["C", 0.5, 1.0, 0.1818], ["C", 0.6667, 0.3333, 0.1818], ["C", 0.8333, 0.6667, 0.1818], ["C", 0.8333, 0.1667, 0.1818], ["Si", 1.0, 0.5, 0.2239], ["Si", 0.1667, 0.8333, 0.2239], ["Si", 0.0, 0.0, 0.2239], ["Si", 0.1667, 0.3333, 0.2239], ["Si", 0.3333, 0.6667, 0.2239], ["Si", 0.3333, 0.1667, 0.2239], ["Si", 0.5, 0.5, 0.2239], ["Si", 0.6667, 0.8333, 0.2239], ["Si", 0.5, 1.0, 0.2239], ["Si", 0.6667, 0.3333, 0.2239], ["Si", 0.8333, 0.6667, 0.2239], ["Si", 0.8333, 0.1667, 0.2239], ["C", 0.1667, 0.6667, 0.2379], ["C", 0.3333, 0.0, 0.2379], ["C", 0.1667, 0.1667, 0.2379], ["C", 0.3333, 0.5, 0.2379], ["C", 0.5, 0.8333, 0.2379], ["C", 0.5, 0.3333, 0.2379], ["C", 0.6667, 0.6667, 0.2379], ["C", 0.8333, 0.0, 0.2379], ["C", 0.6667, 0.1667, 0.2379], ["C", 0.8333, 0.5, 0.2379], ["C", 0.0, 0.8333, 0.2379], ["C", 0.0, 0.3333, 0.2379], ["H", 0.1667, 0.6667, 0.2617], ["H", 0.3333, 0.0, 0.2617], ["H", 0.1667, 0.1667, 0.2617], ["H", 0.3333, 0.5, 0.2617], ["H", 0.5, 0.8333, 0.2617], ["H", 0.5, 0.3333, 0.2617], ["H", 0.6667, 0.6667, 0.2617], ["H", 0.8333, 0.0, 0.2617], ["H", 0.6667, 0.1667, 0.2617], ["H", 0.8333, 0.5, 0.2617], ["H", 0.0, 0.8333, 0.2617], ["H", 0.0, 0.3333, 0.2617], ["O", 0.3325, 0.3247, 0.6939], ["O", 0.1719, 0.4479, 0.9115], ["Mg", 0.3234, 0.496, 0.6754], ["O", 0.2666, 0.8294, 0.8088], ["Mg", 0.8315, 0.0173, 0.939], ["O", 0.3295, 0.6629, 0.6465], ["O", 0.993, 0.2128, 0.8454], ["La", 0.7098, 0.7161, 0.8012], ["O", 0.6698, 0.3393, 0.6461], ["O", 0.6608, 0.5041, 0.6986], ["Mg", 0.5224, 0.1728, 0.9444], ["O", 0.1427, 0.4671, 0.7007], ["O", 0.064, 0.8167, 0.9003], ["O", 0.6239, 0.5264, 0.7617], ["Mg", 0.5955, 0.6982, 0.8732], ["O", 0.507, 0.1752, 0.6987], ["O", 0.8817, 0.4987, 0.7547], ["Mg", 0.9995, 0.8376, 0.6673], ["O", 0.01, 0.5036, 0.9623], ["La", 0.8296, 0.6917, 0.7346], ["Mg", 0.2853, 0.6153, 0.8859], ["O", 0.1062, 0.5345, 0.8582], ["O", 0.3327, 0.8499, 0.6925], ["Mg", 0.3664, 0.3036, 0.7916], ["Mg", 0.6291, 0.1898, 0.8228], ["O", 0.3262, 0.3926, 0.8265], ["La", 0.6623, 0.3172, 0.7547], ["O", 0.9095, 0.1825, 0.9072], ["O", 0.2596, 0.9978, 0.7476], ["Mg", 0.6744, 0.1828, 0.6734], ["O", 0.1607, 0.8196, 0.9627], ["O", 0.831, 0.6756, 0.9601], ["O", 0.1929, 0.1119, 0.8011], ["O", 0.5, 0.256, 0.9042], ["Mg", 0.926, 0.316, 0.8193], ["O", 0.8426, 0.1739, 0.9643], ["O", 0.3551, 0.6818, 0.964], ["Mg", 0.9988, 0.3592, 0.668], ["O", 0.7285, 0.8542, 0.7564], ["O", 0.8431, 0.4727, 0.9051], ["Mg", 0.8258, 0.5052, 0.6718], ["O", 0.3517, 0.1746, 0.6436], ["O", 0.6643, 0.8448, 0.9621], ["O", 0.418, 0.6771, 0.8513], ["Mg", 0.0081, 0.3284, 0.9417], ["O", 0.1656, 0.0052, 0.6908], ["La", 0.7484, 0.0409, 0.8712], ["O", 0.7063, 0.8471, 0.9041], ["O", 0.1683, 0.8399, 0.6438], ["Mg", 0.3125, 0.8643, 0.7676], ["O", 0.8389, 0.1768, 0.6479], ["Mg", 0.5683, 0.8146, 0.7298], ["Mg", 0.6905, 0.9974, 0.7796], ["Mg", 0.4958, 0.8363, 0.669], ["O", 0.047, 0.115, 0.7378], ["O", 0.8462, 0.348, 0.6966], ["O", 0.4976, 0.4999, 0.6462], ["Mg", 0.1741, 0.8444, 0.7165], ["Mg", 0.1942, 0.67, 0.9427], ["O", 0.3336, 0.7812, 0.9099], ["La", 0.3289, 0.3521, 0.9307], ["Mg", 0.478, 0.004, 0.718], ["O", 0.6741, 0.3373, 0.9641], ["O", 0.9457, 0.7801, 0.783], ["Mg", 0.1934, 0.1749, 0.6644], ["O", 0.7761, 0.2915, 0.8531], ["O", 0.0042, 0.5165, 0.645], ["O", 0.8299, 0.6666, 0.6452], ["O", 0.3479, 0.1729, 0.9623], ["Mg", 0.4865, 0.4794, 0.7241], ["O", 0.48, 0.0286, 0.8457], ["Mg", 0.051, 0.6293, 0.7823], ["Mg", 0.0261, 0.3461, 0.88], ["Mg", 0.0186, 0.8466, 0.9413], ["O", 0.4942, 0.6514, 0.7016], ["O", 0.4958, 0.0026, 0.9649], ["O", 0.092, 0.4633, 0.7949], ["Mg", 0.6576, 0.6656, 0.6709], ["Mg", 0.3368, 0.0091, 0.6672], ["La", 0.4946, 0.3782, 0.8601], ["O", 0.6549, 0.9005, 0.8187], ["La", 0.13, 0.3554, 0.7493], ["O", 0.7602, 0.2045, 0.7895], ["La", 0.8738, 0.0356, 0.6943], ["O", 0.5009, 0.5388, 0.9004], ["O", 0.5063, 0.0085, 0.6454], ["Mg", 0.5068, 0.336, 0.6724], ["O", 0.2848, 0.1362, 0.8586], ["Mg", 0.8347, 0.501, 0.9467], ["O", 0.6554, 0.8267, 0.6464], ["O", 0.6393, 0.9838, 0.6994], ["La", 0.3438, 0.993, 0.8909], ["Mg", 0.0851, 0.9873, 0.7699], ["O", 0.1629, 0.6967, 0.7461], ["O", 0.5955, 0.0691, 0.9078], ["Mg", 0.3171, 0.042, 0.8209], ["Mg", 0.0095, 0.5296, 0.7198], ["O", 0.1601, 0.3327, 0.6467], ["Mg", 0.4458, 0.8459, 0.8289], ["O", 0.9877, 0.9936, 0.9608], ["O", 0.5089, 0.5099, 0.9632], ["Mg", 0.6974, 0.2765, 0.895], ["O", 0.7049, 0.6233, 0.8489], ["O", 0.5111, 0.9352, 0.7556], ["O", 0.5115, 0.2545, 0.8036], ["O", 0.3313, 0.3447, 0.7521], ["Mg", 0.5044, 0.8662, 0.9379], ["Mg", 0.2602, 0.1569, 0.7232], ["Mg", 0.1736, 0.6833, 0.6679], ["Mg", 0.641, 0.6743, 0.937], ["O", 0.0061, 0.013, 0.6459], ["O", 0.1621, 0.3301, 0.9655], ["Mg", 0.1572, 0.1893, 0.8368], ["La", 0.949, 0.6339, 0.8694], ["O", 0.0057, 0.6794, 0.6944], ["Mg", 0.2401, 0.5222, 0.8278], ["O", 0.832, 0.8194, 0.6933]]}, "structure_after_r2scan": {"lattice_angstrom": [[9.228, 5.328, 0.0], [-9.228, 5.328, 0.0], [0.0, 0.0, 44.983]], "sites_fractional": [["Si", 0.0008, 0.5016, 0.6085], ["Si", 0.1675, 0.8323, 0.6078], ["Si", 0.0005, 0.0001, 0.6096], ["Si", 0.1665, 0.3318, 0.6095], ["Si", 0.3338, 0.6638, 0.6093], ["Si", 0.3385, 0.1669, 0.6076], ["Si", 0.5002, 0.4984, 0.6097], ["Si", 0.6664, 0.8308, 0.6104], ["Si", 0.503, 0.0005, 0.6089], ["Si", 0.6685, 0.3328, 0.6094], ["Si", 0.8328, 0.6647, 0.6091], ["Si", 0.8339, 0.1654, 0.6106], ["C", 0.1684, 0.6658, 0.5949], ["C", 0.3354, 0.999, 0.5947], ["C", 0.1684, 0.1662, 0.5956], ["C", 0.3333, 0.4979, 0.5956], ["C", 0.5005, 0.832, 0.5958], ["C", 0.5032, 0.3344, 0.5949], ["C", 0.6665, 0.6655, 0.5956], ["C", 0.8332, 0.9991, 0.5963], ["C", 0.6691, 0.1668, 0.5956], ["C", 0.8338, 0.4993, 0.5951], ["C", 0.9998, 0.833, 0.5954], ["C", 0.0001, 0.3326, 0.596], ["Si", 0.1671, 0.6664, 0.5531], ["Si", 0.3338, 0.9997, 0.553], ["Si", 0.1668, 0.1666, 0.5534], ["Si", 0.3332, 0.4995, 0.5535], ["Si", 0.5, 0.8329, 0.5536], ["Si", 0.5009, 0.3339, 0.5532], ["Si", 0.6665, 0.6664, 0.5536], ["Si", 0.833, 0.9997, 0.5538], ["Si", 0.6673, 0.1668, 0.5535], ["Si", 0.8331, 0.4997, 0.5532], ["Si", 0.9996, 0.8333, 0.5533], ["Si", 0.9997, 0.3329, 0.5536], ["C", 0.1667, 0.5, 0.5394], ["C", 0.3333, 0.8333, 0.5394], ["C", 0.1667, 1.0, 0.5394], ["C", 0.3333, 0.3333, 0.5394], ["C", 0.5, 0.6667, 0.5394], ["C", 0.5, 0.1667, 0.5394], ["C", 0.6667, 0.5, 0.5394], ["C", 0.8333, 0.8333, 0.5394], ["C", 0.6667, 1.0, 0.5394], ["C", 0.8333, 0.3333, 0.5394], ["C", 0.0, 0.6667, 0.5394], ["C", 0.0, 0.1667, 0.5394], ["Si", 0.1667, 0.5, 0.4973], ["Si", 0.3333, 0.8333, 0.4973], ["Si", 0.1667, 1.0, 0.4973], ["Si", 0.3333, 0.3333, 0.4973], ["Si", 0.5, 0.6667, 0.4973], ["Si", 0.5, 0.1667, 0.4973], ["Si", 0.6667, 0.5, 0.4973], ["Si", 0.8333, 0.8333, 0.4973], ["Si", 0.6667, 1.0, 0.4973], ["Si", 0.8333, 0.3333, 0.4973], ["Si", 0.0, 0.6667, 0.4973], ["Si", 0.0, 0.1667, 0.4973], ["C", 0.1667, 0.6667, 0.4832], ["C", 0.3333, 0.0, 0.4832], ["C", 0.1667, 0.1667, 0.4832], ["C", 0.3333, 0.5, 0.4832], ["C", 0.5, 0.8333, 0.4832], ["C", 0.5, 0.3333, 0.4832], ["C", 0.6667, 0.6667, 0.4832], ["C", 0.8333, 0.0, 0.4832], ["C", 0.6667, 0.1667, 0.4832], ["C", 0.8333, 0.5, 0.4832], ["C", 0.0, 0.8333, 0.4832], ["C", 0.0, 0.3333, 0.4832], ["Si", 0.1667, 0.6667, 0.4413], ["Si", 0.3333, 0.0, 0.4413], ["Si", 0.1667, 0.1667, 0.4413], ["Si", 0.3333, 0.5, 0.4413], ["Si", 0.5, 0.8333, 0.4413], ["Si", 0.5, 0.3333, 0.4413], ["Si", 0.6667, 0.6667, 0.4413], ["Si", 0.8333, 0.0, 0.4413], ["Si", 0.6667, 0.1667, 0.4413], ["Si", 0.8333, 0.5, 0.4413], ["Si", 0.0, 0.8333, 0.4413], ["Si", 0.0, 0.3333, 0.4413], ["C", 1.0, 0.5, 0.4274], ["C", 0.1667, 0.8333, 0.4274], ["C", 0.0, 0.0, 0.4274], ["C", 0.1667, 0.3333, 0.4274], ["C", 0.3333, 0.6667, 0.4274], ["C", 0.3333, 0.1667, 0.4274], ["C", 0.5, 0.5, 0.4274], ["C", 0.6667, 0.8333, 0.4274], ["C", 0.5, 1.0, 0.4274], ["C", 0.6667, 0.3333, 0.4274], ["C", 0.8333, 0.6667, 0.4274], ["C", 0.8333, 0.1667, 0.4274], ["Si", 1.0, 0.5, 0.3853], ["Si", 0.1667, 0.8333, 0.3853], ["Si", 0.0, 0.0, 0.3853], ["Si", 0.1667, 0.3333, 0.3853], ["Si", 0.3333, 0.6667, 0.3853], ["Si", 0.3333, 0.1667, 0.3853], ["Si", 0.5, 0.5, 0.3853], ["Si", 0.6667, 0.8333, 0.3853], ["Si", 0.5, 1.0, 0.3853], ["Si", 0.6667, 0.3333, 0.3853], ["Si", 0.8333, 0.6667, 0.3853], ["Si", 0.8333, 0.1667, 0.3853], ["C", 0.1667, 0.6667, 0.3713], ["C", 0.3333, 0.0, 0.3713], ["C", 0.1667, 0.1667, 0.3713], ["C", 0.3333, 0.5, 0.3713], ["C", 0.5, 0.8333, 0.3713], ["C", 0.5, 0.3333, 0.3713], ["C", 0.6667, 0.6667, 0.3713], ["C", 0.8333, 0.0, 0.3713], ["C", 0.6667, 0.1667, 0.3713], ["C", 0.8333, 0.5, 0.3713], ["C", 0.0, 0.8333, 0.3713], ["C", 0.0, 0.3333, 0.3713], ["H", 0.1667, 0.6667, 0.3475], ["H", 0.3333, 0.0, 0.3475], ["H", 0.1667, 0.1667, 0.3475], ["H", 0.3333, 0.5, 0.3475], ["H", 0.5, 0.8333, 0.3475], ["H", 0.5, 0.3333, 0.3475], ["H", 0.6667, 0.6667, 0.3475], ["H", 0.8333, 0.0, 0.3475], ["H", 0.6667, 0.1667, 0.3475], ["H", 0.8333, 0.5, 0.3475], ["H", 0.0, 0.8333, 0.3475], ["H", 0.0, 0.3333, 0.3475], ["Si", 0.0037, 0.5016, 0.0007], ["Si", 0.167, 0.8341, 0.0001], ["Si", 0.9962, 0.9994, 0.998], ["Si", 0.1631, 0.3327, 0.0009], ["Si", 0.3334, 0.6673, 0.0], ["Si", 0.3315, 0.1663, 0.9999], ["Si", 0.4974, 0.5, 0.9997], ["Si", 0.6636, 0.8338, 0.9992], ["Si", 0.4977, 0.999, 0.0001], ["Si", 0.6668, 0.335, 0.0011], ["Si", 0.8303, 0.6666, 0.9994], ["Si", 0.8318, 0.1692, 1.0], ["C", 0.1672, 0.668, 0.0143], ["C", 0.3322, 0.0005, 0.014], ["C", 0.1637, 0.1645, 0.0132], ["C", 0.3318, 0.4996, 0.014], ["C", 0.4999, 0.8339, 0.014], ["C", 0.4987, 0.3341, 0.0139], ["C", 0.6654, 0.6676, 0.0131], ["C", 0.8313, 0.0002, 0.013], ["C", 0.6647, 0.1668, 0.0141], ["C", 0.835, 0.5026, 0.0135], ["C", 0.9977, 0.8334, 0.0129], ["C", 0.9981, 0.334, 0.0147], ["Si", 0.1669, 0.6668, 0.056], ["Si", 0.3331, 0.0001, 0.0559], ["Si", 0.1658, 0.1656, 0.0555], ["Si", 0.3331, 0.4999, 0.0558], ["Si", 0.5002, 0.8335, 0.0559], ["Si", 0.4993, 0.3332, 0.0559], ["Si", 0.6665, 0.667, 0.0556], ["Si", 0.833, 0.9999, 0.0554], ["Si", 0.6661, 0.1663, 0.0559], ["Si", 0.8339, 0.5008, 0.0559], ["Si", 0.9994, 0.8334, 0.0554], ["Si", 0.9996, 0.3335, 0.0562], ["C", 0.1667, 0.5, 0.0698], ["C", 0.3333, 0.8333, 0.0698], ["C", 0.1667, 1.0, 0.0698], ["C", 0.3333, 0.3333, 0.0698], ["C", 0.5, 0.6667, 0.0698], ["C", 0.5, 0.1667, 0.0698], ["C", 0.6667, 0.5, 0.0698], ["C", 0.8333, 0.8333, 0.0698], ["C", 0.6667, 1.0, 0.0698], ["C", 0.8333, 0.3333, 0.0698], ["C", 0.0, 0.6667, 0.0698], ["C", 0.0, 0.1667, 0.0698], ["Si", 0.1667, 0.5, 0.1119], ["Si", 0.3333, 0.8333, 0.1119], ["Si", 0.1667, 1.0, 0.1119], ["Si", 0.3333, 0.3333, 0.1119], ["Si", 0.5, 0.6667, 0.1119], ["Si", 0.5, 0.1667, 0.1119], ["Si", 0.6667, 0.5, 0.1119], ["Si", 0.8333, 0.8333, 0.1119], ["Si", 0.6667, 1.0, 0.1119], ["Si", 0.8333, 0.3333, 0.1119], ["Si", 0.0, 0.6667, 0.1119], ["Si", 0.0, 0.1667, 0.1119], ["C", 0.1667, 0.6667, 0.126], ["C", 0.3333, 0.0, 0.126], ["C", 0.1667, 0.1667, 0.126], ["C", 0.3333, 0.5, 0.126], ["C", 0.5, 0.8333, 0.126], ["C", 0.5, 0.3333, 0.126], ["C", 0.6667, 0.6667, 0.126], ["C", 0.8333, 0.0, 0.126], ["C", 0.6667, 0.1667, 0.126], ["C", 0.8333, 0.5, 0.126], ["C", 0.0, 0.8333, 0.126], ["C", 0.0, 0.3333, 0.126], ["Si", 0.1667, 0.6667, 0.1679], ["Si", 0.3333, 0.0, 0.1679], ["Si", 0.1667, 0.1667, 0.1679], ["Si", 0.3333, 0.5, 0.1679], ["Si", 0.5, 0.8333, 0.1679], ["Si", 0.5, 0.3333, 0.1679], ["Si", 0.6667, 0.6667, 0.1679], ["Si", 0.8333, 0.0, 0.1679], ["Si", 0.6667, 0.1667, 0.1679], ["Si", 0.8333, 0.5, 0.1679], ["Si", 0.0, 0.8333, 0.1679], ["Si", 0.0, 0.3333, 0.1679], ["C", 1.0, 0.5, 0.1818], ["C", 0.1667, 0.8333, 0.1818], ["C", 0.0, 0.0, 0.1818], ["C", 0.1667, 0.3333, 0.1818], ["C", 0.3333, 0.6667, 0.1818], ["C", 0.3333, 0.1667, 0.1818], ["C", 0.5, 0.5, 0.1818], ["C", 0.6667, 0.8333, 0.1818], ["C", 0.5, 1.0, 0.1818], ["C", 0.6667, 0.3333, 0.1818], ["C", 0.8333, 0.6667, 0.1818], ["C", 0.8333, 0.1667, 0.1818], ["Si", 1.0, 0.5, 0.2239], ["Si", 0.1667, 0.8333, 0.2239], ["Si", 0.0, 0.0, 0.2239], ["Si", 0.1667, 0.3333, 0.2239], ["Si", 0.3333, 0.6667, 0.2239], ["Si", 0.3333, 0.1667, 0.2239], ["Si", 0.5, 0.5, 0.2239], ["Si", 0.6667, 0.8333, 0.2239], ["Si", 0.5, 1.0, 0.2239], ["Si", 0.6667, 0.3333, 0.2239], ["Si", 0.8333, 0.6667, 0.2239], ["Si", 0.8333, 0.1667, 0.2239], ["C", 0.1667, 0.6667, 0.2379], ["C", 0.3333, 0.0, 0.2379], ["C", 0.1667, 0.1667, 0.2379], ["C", 0.3333, 0.5, 0.2379], ["C", 0.5, 0.8333, 0.2379], ["C", 0.5, 0.3333, 0.2379], ["C", 0.6667, 0.6667, 0.2379], ["C", 0.8333, 0.0, 0.2379], ["C", 0.6667, 0.1667, 0.2379], ["C", 0.8333, 0.5, 0.2379], ["C", 0.0, 0.8333, 0.2379], ["C", 0.0, 0.3333, 0.2379], ["H", 0.1667, 0.6667, 0.2617], ["H", 0.3333, 0.0, 0.2617], ["H", 0.1667, 0.1667, 0.2617], ["H", 0.3333, 0.5, 0.2617], ["H", 0.5, 0.8333, 0.2617], ["H", 0.5, 0.3333, 0.2617], ["H", 0.6667, 0.6667, 0.2617], ["H", 0.8333, 0.0, 0.2617], ["H", 0.6667, 0.1667, 0.2617], ["H", 0.8333, 0.5, 0.2617], ["H", 0.0, 0.8333, 0.2617], ["H", 0.0, 0.3333, 0.2617], ["O", 0.3319, 0.3171, 0.6946], ["O", 0.1638, 0.4068, 0.9073], ["Mg", 0.3282, 0.4897, 0.6745], ["O", 0.2618, 0.7821, 0.8077], ["Mg", 0.8223, 0.0105, 0.9408], ["O", 0.3319, 0.658, 0.6463], ["O", 0.0004, 0.1724, 0.8452], ["La", 0.7169, 0.6879, 0.8012], ["O", 0.6704, 0.3331, 0.6462], ["O", 0.6654, 0.496, 0.6974], ["Mg", 0.5128, 0.1764, 0.9476], ["O", 0.1471, 0.4621, 0.6986], ["O", 0.0305, 0.7222, 0.9098], ["O", 0.6392, 0.5054, 0.7622], ["Mg", 0.589, 0.6425, 0.8731], ["O", 0.4975, 0.1639, 0.6994], ["O", 0.9015, 0.4806, 0.7591], ["Mg", 0.0026, 0.8304, 0.6677], ["O", 0.0097, 0.5038, 0.9634], ["La", 0.8361, 0.6806, 0.7346], ["Mg", 0.2683, 0.5831, 0.8843], ["O", 0.0973, 0.4951, 0.8544], ["O", 0.336, 0.8399, 0.6924], ["Mg", 0.3777, 0.2703, 0.7929], ["Mg", 0.6392, 0.1503, 0.8239], ["O", 0.3409, 0.3557, 0.8292], ["La", 0.6817, 0.3022, 0.7577], ["O", 0.8933, 0.1531, 0.907], ["O", 0.2718, 0.9822, 0.7473], ["Mg", 0.6731, 0.1761, 0.6731], ["O", 0.1621, 0.8295, 0.9638], ["O", 0.8245, 0.6615, 0.9613], ["O", 0.2052, 0.0797, 0.8021], ["O", 0.528, 0.2064, 0.9048], ["Mg", 0.9417, 0.2779, 0.8171], ["O", 0.8376, 0.174, 0.9639], ["O", 0.3359, 0.6773, 0.9641], ["Mg", 0.9991, 0.3513, 0.6674], ["O", 0.7115, 0.815, 0.7566], ["O", 0.866, 0.407, 0.909], ["Mg", 0.8286, 0.4981, 0.6717], ["O", 0.3505, 0.1683, 0.644], ["O", 0.6588, 0.8326, 0.9616], ["O", 0.4157, 0.6408, 0.8524], ["Mg", 0.9994, 0.3284, 0.9393], ["O", 0.1703, 0.9949, 0.6915], ["La", 0.7626, 0.9824, 0.8693], ["O", 0.7247, 0.7934, 0.9016], ["O", 0.1685, 0.8308, 0.6442], ["Mg", 0.3176, 0.8458, 0.7674], ["O", 0.8375, 0.1713, 0.6476], ["Mg", 0.5652, 0.7983, 0.7291], ["Mg", 0.6934, 0.9669, 0.7792], ["Mg", 0.4971, 0.8327, 0.668], ["O", 0.0375, 0.1025, 0.7385], ["O", 0.846, 0.3366, 0.6974], ["O", 0.4974, 0.4944, 0.6463], ["Mg", 0.1784, 0.828, 0.7168], ["Mg", 0.174, 0.6768, 0.9416], ["O", 0.3197, 0.7451, 0.9095], ["La", 0.3161, 0.3382, 0.9308], ["Mg", 0.4782, 0.9935, 0.7188], ["O", 0.6727, 0.3407, 0.9647], ["O", 0.9433, 0.7848, 0.7813], ["Mg", 0.1929, 0.1666, 0.6653], ["O", 0.7842, 0.2468, 0.8552], ["O", 0.0031, 0.5094, 0.6452], ["O", 0.8325, 0.6619, 0.6455], ["O", 0.34, 0.1709, 0.9633], ["Mg", 0.5006, 0.4654, 0.7242], ["O", 0.4753, 0.9883, 0.8439], ["Mg", 0.0883, 0.5937, 0.7837], ["Mg", 0.0065, 0.3066, 0.8777], ["Mg", 0.0035, 0.8288, 0.9427], ["O", 0.4944, 0.6342, 0.7024], ["O", 0.4964, 0.0003, 0.9636], ["O", 0.1175, 0.4234, 0.7932], ["Mg", 0.6608, 0.6582, 0.6708], ["Mg", 0.3357, 0.9987, 0.6668], ["La", 0.5101, 0.3277, 0.8606], ["O", 0.6544, 0.8678, 0.8188], ["La", 0.1603, 0.3418, 0.7443], ["O", 0.7704, 0.1733, 0.7904], ["La", 0.8709, 0.0259, 0.6924], ["O", 0.5071, 0.4839, 0.9], ["O", 0.5075, 0.0051, 0.6455], ["Mg", 0.5079, 0.3312, 0.6711], ["O", 0.2828, 0.0897, 0.8611], ["Mg", 0.8384, 0.4922, 0.9448], ["O", 0.6578, 0.8222, 0.6468], ["O", 0.6385, 0.9744, 0.6996], ["La", 0.3685, 0.9632, 0.8909], ["Mg", 0.0938, 0.9831, 0.7682], ["O", 0.1751, 0.6777, 0.7457], ["O", 0.6005, 0.9874, 0.9049], ["Mg", 0.3108, 0.9955, 0.8221], ["Mg", 0.0144, 0.514, 0.7207], ["O", 0.1614, 0.3256, 0.6466], ["Mg", 0.4445, 0.8051, 0.828], ["O", 0.9806, 0.9848, 0.961], ["O", 0.499, 0.5058, 0.9632], ["Mg", 0.7204, 0.2049, 0.9006], ["O", 0.7101, 0.5772, 0.849], ["O", 0.5168, 0.9233, 0.7561], ["O", 0.5316, 0.2344, 0.8064], ["O", 0.3537, 0.3125, 0.7524], ["Mg", 0.4912, 0.8405, 0.9396], ["Mg", 0.3026, 0.1471, 0.7208], ["Mg", 0.1746, 0.6711, 0.6682], ["Mg", 0.6499, 0.6592, 0.9379], ["O", 0.0079, 0.006, 0.6463], ["O", 0.1528, 0.3294, 0.965], ["Mg", 0.1694, 0.156, 0.8379], ["La", 0.9303, 0.5702, 0.8719], ["O", 0.0078, 0.6673, 0.6957], ["Mg", 0.2503, 0.4778, 0.8283], ["O", 0.8343, 0.8114, 0.6939]]}, "definitions": "The barrier for holes is the channel's valence edge less the insulator's, and that for electrons is the insulator's conduction edge less the channel's. By our own rule, the glass's valence edge passes over one filled level for every 20 anions, which in oxides usually puts it 0.2 to 0.7 eV under the highest, and with nitrogen can put it further. Its conduction edge passes over up to as many empty levels that are spread over fewer than ten atoms.", "run_times": ["r²SCAN and HSE06 on the channel's crystal (8 atoms): 8 s on 16 vCPUs (Intel Xeon).", "melt, quench and vibrations of the glass with PET-MAD, 6 runs (126 atoms): 1,002 to 2,464 s each on 4 vCPUs (AMD EPYC, Intel Xeon).", "r²SCAN relaxation of the glass in the DFT code, 6 runs (126 atoms): 178 to 383 s each on 16 vCPUs (AMD EPYC, Intel Xeon).", "levels of the glass in the DFT code, once with HSE06 and twice with dielectric-dependent PBE0, 6 runs (126 atoms): 284 to 640 s each on 16 vCPUs (AMD EPYC, Intel Xeon).", "melt and quench of the insulator on the channel with PET-MAD, 10 runs (285 atoms): 657 to 2,538 s each on 16 vCPUs (AMD EPYC, Intel Xeon).", "r²SCAN relaxation of the stack in the DFT code, 10 runs (381 atoms): 284 to 684 s each on 16 vCPUs (Intel Xeon)."]}